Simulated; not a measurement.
{"formula": "Nd3Te4", "space_group": "I-43d", "property": "relaxed structure and ground state", "method": {"name": "vdW-DF2", "program": "VASP 6.6.1", "in_general": "The crystal is relaxed with density functional theory in VASP, a plane-wave PAW code, using vdW-DF2, a nonlocal van der Waals functional, with spin. DFT starts from a learned potential's guess (PET-MAD or PET-OMat) where that lies near the starting structure, and from the starting structure too where the guess goes far. A few collinear magnetic orders are tried wherever a moment survives, and the relaxation keeps the starting symmetry unless such an order lowers it. All this is at 0 K, for perfectly ordered crystals, without zero-point energy, spin–orbit coupling or a Hubbard U. VASP gives the energies, forces and stresses, and our own optimiser moves the atoms and the cell, with the stress corrected for the finite cutoff.", "caveats": ["Holding 4f in the core can leave false steps in formation energy against La and Lu, which keep it in the valence. We haven't measured them in vdW-DF2. A frozen 4f shell overstates the lanthanides' contraction. In our r²SCAN tests against measured cells, insulators' volumes were typically 2% too large with Pr or Nd and 1 to 2% too small with Dy to Tm, against 0.5% too large with Y, La or Lu.", "Our PAW files hold the 4f electrons of Nd in the core, as those of a trivalent ion, so its 4f moments and levels are left out unless a method treats that shell by name."]}, "notes": ["Nd is calculated as trivalent, with its 4f electrons held in the core, so their moment and levels are left out.", "Holding 4f in the core can leave false steps in formation energy against La and Lu, which keep it in the valence. We haven't measured them in vdW-DF2. A frozen 4f shell overstates the lanthanides' contraction. In our r²SCAN tests against measured cells, insulators' volumes were typically 2% too large with Pr or Nd and 1 to 2% too small with Dy to Tm, against 0.5% too large with Y, La or Lu."], "values": {"volume_Å3_per_atom": 34.56, "density_g_per_cm3": 6.47, "formation_energy_eV_per_atom": -1.383, "band_gap_eV": 0.0, "magnetic_order_without_4f_moments": "none"}, "structure": {"cell": {"a": 9.891}, "sites": [["Nd", "12a", 0.375, 0, 0.25], ["Te", "16c", 0.0702, 0.0702, 0.0702]], "relaxed_in": "vdW-DF2", "starting_structure": "a measured one from the Crystallography Open Database", "before_relaxation": {"space_group": "I-43d", "cell": {"a": 9.43}, "sites": [["Nd", "12a", 0.375, 0, 0.25], ["Te", "16c", 0.083, 0.083, 0.083]]}}, "measured": ["Measured at an unlisted temperature: a = 9.430 Å (Inorganic Materials (USSR) 2, 1506, 1966; COD 1539507). The relaxed volume is 15.4% larger. In the measured cell, the relaxed fractional coordinates put every atom within 0.21 Å of its measured place."], "notes_on_the_results": {"notes": ["Relaxed Nd₃Te₄: space group I-43d, 14 atoms in the primitive cell, 34.56 Å³ per atom, 6.47 g/cm³", "Neighbours: Nd has 8 Te (4 at 3.29 and 4 at 3.57 Å). Te has 6 Nd (3 at 3.29 and 3 at 3.57 Å).", "Formation energy: −1.383 eV per atom, from double hcp Nd (space group P6_3/mmc) and trigonal Te (space group P3_121).", "Magnetism: no moments. No lower state came from starting with parallel spins. Nd's 4f moment is left out, since its 4f electrons are held in the core.", "Band gap (vdW-DF2): none, so it is a metal. The density of states at the Fermi level, averaged over about 0.1 eV, is 0.95 per eV per atom."]}, "run_times": {"this_calculation": ["VASP, vdW-DF2 single point, 4 runs (14 atoms): from 55 s (3×3×3 k-mesh, spin-polarised, light settings) to 98 s (5×5×5 k-mesh) on 16 vCPUs (Intel Xeon), summing to 5.0 min.", "The learned potential PET-OMat, finite-difference Hessian to precondition DFT's relaxation (14 atoms): 7 s on 4 vCPUs (Intel Xeon).", "VASP, vdW-DF2 relaxation (14 atoms, 4×4×4 k-mesh, 4 steps): 4.3 min on 16 vCPUs (Intel Xeon).", "VASP, vdW-DF2 single point with band energies (14 atoms, 5×5×5 k-mesh, bands at 19 k-points): 2.3 min on 16 vCPUs (Intel Xeon).", "Together these used 3.1 vCPU-hours."]}}